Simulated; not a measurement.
{"formula": "MnVS3", "space_group": "P2_1/m", "property": "magnetic ground state among collinear orders", "method": {"name": "r²SCAN", "program": "dft", "known_error": "On metals of V to Ni other than oxides and halides in our tests, it told rightly whether a magnet has a net moment or is an antiferromagnet in 82 of 96, made strong magnets' net moments 14% too large on average, and gave moments to 13 of 22 that have no magnetic order. Its competing phases and elements may have used one too. Put on one zero, their energies agreed within 0.13 meV per atom in nine of ten, but about one magnetic run in fifty ended in another state."}, "notes": ["The moments are spins alone, and a site's is that within a sphere whose radius is about 0.4 of its atom's shortest bond.", "A label such as S1 counts that element's sites, in the structure's order.", "Without a U, r²SCAN can turn an insulating sulfide or selenide with moments into a metal, as r²SCAN did GaV₄S₈ in our tests, though most such metals had no gap in HSE06 either.", "r²SCAN can give a metal moments that are too large, or that the real one lacks, and can choose the wrong order."], "caution": "Some of these results are doubtful; see the notes after them.", "structure": {"cell": {"a": 6.057, "b": 3.519, "c": 8.457, "beta": 102.9}, "sites": [["Mn", "2e", 0.2234, 0.25, 0.4828], ["V", "2e", 0.3869, 0.25, 0.8535], ["S", "2e", 0.5291, 0.25, 0.3377], ["S", "2e", 0.7487, 0.25, 1.0046], ["S", "2e", 0.996, 0.25, 0.6733]], "relaxed_in": "r²SCAN", "starting_structure": "a calculated one from the Alexandria database"}, "values": {"magnetic_order": "antiferromagnetic", "kind_of_order_is_decided_in_this_method": true, "net_moment_μB_per_formula_unit": 0.0, "site_moments_μB": {"Mn": [3.67, -3.67], "V": [1.55, -1.55], "S1": [0.06, -0.06], "S2": [0.1, -0.1]}, "list_of_orders": [{"order": "spins opposed in none of the V–V pairs at 3.07 Å, all of the Mn–V pairs at 3.10 Å, all of the Mn–Mn pairs at 3.34 Å, none at 3.75 Å, half of the Mn–V pairs at 4.48 Å and all at 4.69 Å", "energy_meV_per_magnetic_atom": -42}, {"order": "the ground state's order (spins opposed in none of the V–V pairs at 3.07 Å, all of the Mn–V pairs at 3.10 Å, all of the Mn–Mn pairs at 3.34 Å, all at 3.75 Å, none of the Mn–V pairs at 4.48 Å and all at 4.69 Å)", "energy_meV_per_magnetic_atom": -42}, {"order": "spins opposed in none of the V–V pairs at 3.07 Å, half of the Mn–V pairs at 3.10 Å, all of the Mn–Mn pairs at 3.34 Å, all at 3.75 Å, half of the Mn–V pairs at 4.48 Å and half at 4.69 Å", "energy_meV_per_magnetic_atom": -18.3}, {"order": "Mn opposed to V (spins opposed in none of the V–V pairs at 3.07 Å, all of the Mn–V pairs at 3.10 Å, none of the Mn–Mn pairs at 3.34 Å, none at 3.75 Å, all of the Mn–V pairs at 4.48 Å and all at 4.69 Å)", "energy_meV_per_magnetic_atom": 0}, {"order": "spins opposed in all of the V–V pairs at 3.07 Å, none of the Mn–V pairs at 3.10 Å, none of the Mn–Mn pairs at 3.34 Å, none at 3.75 Å, none of the Mn–V pairs at 4.48 Å and none at 4.69 Å", "energy_meV_per_magnetic_atom": 43}]}, "ground_state": {"method": "r²SCAN", "program": "dft", "energy_above_hull_meV_per_atom": 39}, "notes_on_the_results": {"notes": ["By their coarse meshes of k-points, the list's energies can be several meV off.", "In a separate calculation of its elastic constants at 0 K, a strain lowered the structure's energy, so it came out mechanically unstable. These values are for it undistorted.", "Spins are opposed in all of the Mn–V pairs at 3.07 Å and in none of the V–V pairs at 3.10 Å.", "This is the lowest state found from 31 collinear starts. The list's distances and energies, per Mn or V atom, are from rougher runs with fewer k-points, on the structure relaxed from parallel spins. With the two compared states relaxed and with the full k-points, this state lies 48 meV per Mn or V atom below the state that parallel spins led to. The order that is lowest in the list ends 2.0 meV per Mn or V atom above this one. Some spins of a parallel start turned over by themselves, so there is no relaxed parallel state to compare with. One of the rougher runs did end with its spins parallel on Mn with V opposed, at +48 on the list's scale. The list leaves out further states, from −11.0 up."]}}